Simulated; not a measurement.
{"formula": "Sc2SiO5", "space_group": "C2/c", "property": "infrared spectrum", "method": {"name": "r²SCAN, from the harmonic vibrations at Γ and the Born charges", "program": "dft", "known_error": "In our tests of r²SCAN on 200 measured infrared and Raman lines of 41 crystals, half of the frequencies were within 1.6% and nine in ten within 7%, soft ones worst, but no intensity was compared with a measurement."}, "notes": ["By symmetry, the optical modes are 24Ag + 24Bg, seen in Raman spectra alone; and 23Au + 22Bu, seen in infrared spectra alone.", "Only a few kinds of bond are examined in naming a mode's motion, so it may also stretch others.", "The lines are at their harmonic, transverse frequencies. Stability away from Γ wasn't calculated. Intensities are areas, averaged over directions and for a mole of the formula as it's written. A relative one has the largest as 100, and is null where symmetry forbids the line. Brackets give the direction of the field that is absorbed. Only the main shares of the kinetic energy are given.", "The remaining notes are on the crystal's structure and ground state.", "The gap in r²SCAN is typically 20 to 30% too narrow, by our tests."], "structure": {"cell": {"a": 13.664, "b": 6.426, "c": 9.966, "beta": 121.01}, "sites": [["Sc", "8f", 0.0452, 0.2455, 0.4872], ["Sc", "8f", 0.1409, 0.1172, 0.8445], ["Si", "8f", 0.1812, 0.4024, 0.309], ["O", "8f", 0.0137, 0.0956, 0.8927], ["O", "8f", 0.0814, 0.4718, 0.1346], ["O", "8f", 0.1294, 0.2046, 0.3549], ["O", "8f", 0.2021, 0.156, 0.6878], ["O", "8f", 0.2025, 0.4164, 0.934]], "relaxed_in": "r²SCAN", "starting_structure": "a calculated one from the Materials Project"}, "values": {"infrared_active_lines": 45, "strongest_line_cm-1": 615, "its_intensity_km_per_mol": 1010, "total_intensity_km_per_mol": 7899, "highest_polar_longitudinal_frequency_cm-1": 1051, "lines": [{"frequency_cm-1": 116, "symmetry": "Bu (⊥ b)", "relative_intensity": 0, "raman_active": false, "kinetic_energy": "O 53%, Sc 41%"}, {"frequency_cm-1": 123, "symmetry": "Bg", "relative_intensity": null, "raman_active": true, "kinetic_energy": "O 44%, Sc 44%"}, {"frequency_cm-1": 125, "symmetry": "Ag", "relative_intensity": null, "raman_active": true, "kinetic_energy": "Sc 53%, O 40%"}, {"frequency_cm-1": 127, "symmetry": "Bu (⊥ b)", "relative_intensity": 6, "raman_active": false, "kinetic_energy": "Sc 79%, O 18%"}, {"frequency_cm-1": 144, "symmetry": "Au (∥ b)", "relative_intensity": 3, "raman_active": false, "kinetic_energy": "Sc 61%, O 36%"}, {"frequency_cm-1": 145, "symmetry": "Bu (⊥ b)", "relative_intensity": 1, "raman_active": false, "kinetic_energy": "O 73%, Sc 25%"}, {"frequency_cm-1": 154, "symmetry": "Bg", "relative_intensity": null, "raman_active": true, "kinetic_energy": "O 70%, Sc 25%", "motion": "turns SiO₄ groups"}, {"frequency_cm-1": 156, "symmetry": "Ag", "relative_intensity": null, "raman_active": true, "kinetic_energy": "Sc 49%, O 47%"}, {"frequency_cm-1": 161, "symmetry": "Au (∥ b)", "relative_intensity": 12, "raman_active": false, "kinetic_energy": "Sc 72%, O 24%"}, {"frequency_cm-1": 164, "symmetry": "Ag", "relative_intensity": null, "raman_active": true, "kinetic_energy": "O 64%, Sc 19%, Si 18%", "motion": "shifts SiO₄ groups"}, {"frequency_cm-1": 179, "symmetry": "Au (∥ b)", "relative_intensity": 0, "raman_active": false, "kinetic_energy": "O 54%, Sc 41%"}, {"frequency_cm-1": 180, "symmetry": "Bg", "relative_intensity": null, "raman_active": true, "kinetic_energy": "Sc 59%, O 40%"}, {"frequency_cm-1": 181, "symmetry": "Bg", "relative_intensity": null, "raman_active": true, "kinetic_energy": "O 69%, Sc 27%", "motion": "turns SiO₄ groups"}, {"frequency_cm-1": 186, "symmetry": "Bu (⊥ b)", "relative_intensity": 14, "raman_active": false, "kinetic_energy": "O 73%, Sc 16%"}, {"frequency_cm-1": 191, "symmetry": "Au (∥ b)", "relative_intensity": 4, "raman_active": false, "kinetic_energy": "O 44%, Sc 41%"}, {"frequency_cm-1": 192, "symmetry": "Bg", "relative_intensity": null, "raman_active": true, "kinetic_energy": "Sc 50%, O 39%"}, {"frequency_cm-1": 197, "symmetry": "Ag", "relative_intensity": null, "raman_active": true, "kinetic_energy": "Sc 54%, O 42%", "motion": "stretches Sc–O"}, {"frequency_cm-1": 210, "symmetry": "Bu (⊥ b)", "relative_intensity": 11, "raman_active": false, "kinetic_energy": "O 74%, Sc 22%"}, {"frequency_cm-1": 224, "symmetry": "Bg", "relative_intensity": null, "raman_active": true, "kinetic_energy": "Sc 51%, O 41%"}, {"frequency_cm-1": 225, "symmetry": "Au (∥ b)", "relative_intensity": 7, "raman_active": false, "kinetic_energy": "O 59%, Sc 32%"}, {"frequency_cm-1": 231, "symmetry": "Bu (⊥ b)", "relative_intensity": 16, "raman_active": false, "kinetic_energy": "Sc 49%, O 43%"}, {"frequency_cm-1": 232, "symmetry": "Ag", "relative_intensity": null, "raman_active": true, "kinetic_energy": "Sc 50%, O 34%, Si 15%"}, {"frequency_cm-1": 235, "symmetry": "Au (∥ b)", "relative_intensity": 5, "raman_active": false, "kinetic_energy": "O 85%", "motion": "turns SiO₄ groups"}, {"frequency_cm-1": 243, "symmetry": "Ag", "relative_intensity": null, "raman_active": true, "kinetic_energy": "O 76%, Sc 20%", "motion": "turns SiO₄ groups"}, {"frequency_cm-1": 243, "symmetry": "Bg", "relative_intensity": null, "raman_active": true, "kinetic_energy": "O 49%, Sc 48%"}, {"frequency_cm-1": 254, "symmetry": "Ag", "relative_intensity": null, "raman_active": true, "kinetic_energy": "Sc 67%, O 28%"}, {"frequency_cm-1": 255, "symmetry": "Bg", "relative_intensity": null, "raman_active": true, "kinetic_energy": "Sc 47%, O 36%, Si 17%"}, {"frequency_cm-1": 265, "symmetry": "Ag", "relative_intensity": null, "raman_active": true, "kinetic_energy": "O 53%, Sc 31%, Si 17%"}, {"frequency_cm-1": 270, "symmetry": "Bu (⊥ b)", "relative_intensity": 6, "raman_active": false, "kinetic_energy": "O 61%, Sc 35%"}, {"frequency_cm-1": 272, "symmetry": "Au (∥ b)", "relative_intensity": 4, "raman_active": false, "kinetic_energy": "O 48%, Sc 38%"}, {"frequency_cm-1": 296, "symmetry": "Ag", "relative_intensity": null, "raman_active": true, "kinetic_energy": "O 55%, Sc 44%"}, {"frequency_cm-1": 296, "symmetry": "Au (∥ b)", "relative_intensity": 2, "raman_active": false, "kinetic_energy": "O 83%, Sc 16%"}, {"frequency_cm-1": 302, "symmetry": "Bu (⊥ b)", "relative_intensity": 47, "raman_active": false, "kinetic_energy": "O 64%, Sc 31%"}, {"frequency_cm-1": 308, "symmetry": "Bg", "relative_intensity": null, "raman_active": true, "kinetic_energy": "Sc 45%, O 45%"}, {"frequency_cm-1": 309, "symmetry": "Au (∥ b)", "relative_intensity": 3, "raman_active": false, "kinetic_energy": "Sc 49%, O 38%"}, {"frequency_cm-1": 313, "symmetry": "Bg", "relative_intensity": null, "raman_active": true, "kinetic_energy": "O 63%, Sc 27%"}, {"frequency_cm-1": 330, "symmetry": "Ag", "relative_intensity": null, "raman_active": true, "kinetic_energy": "O 49%, Sc 49%"}, {"frequency_cm-1": 337, "symmetry": "Au (∥ b)", "relative_intensity": 11, "raman_active": false, "kinetic_energy": "O 55%, Sc 40%", "motion": "stretches Sc–O"}, {"frequency_cm-1": 344, "symmetry": "Bg", "relative_intensity": null, "raman_active": true, "kinetic_energy": "O 63%, Sc 29%", "motion": "stretches Sc–O"}, {"frequency_cm-1": 347, "symmetry": "Bu (⊥ b)", "relative_intensity": 35, "raman_active": false, "kinetic_energy": "O 66%, Sc 29%", "motion": "stretches Sc–O"}, {"frequency_cm-1": 358, "symmetry": "Bg", "relative_intensity": null, "raman_active": true, "kinetic_energy": "O 80%", "motion": "stretches Sc–O"}, {"frequency_cm-1": 360, "symmetry": "Bu (⊥ b)", "relative_intensity": 4, "raman_active": false, "kinetic_energy": "Sc 68%, O 25%", "motion": "stretches Sc–O"}, {"frequency_cm-1": 360, "symmetry": "Au (∥ b)", "relative_intensity": 19, "raman_active": false, "kinetic_energy": "O 61%, Sc 29%"}, {"frequency_cm-1": 363, "symmetry": "Ag", "relative_intensity": null, "raman_active": true, "kinetic_energy": "O 74%, Sc 20%", "motion": "stretches Sc–O"}, {"frequency_cm-1": 372, "symmetry": "Bu (⊥ b)", "relative_intensity": 35, "raman_active": false, "kinetic_energy": "O 59%, Sc 32%", "motion": "stretches Sc–O"}, {"frequency_cm-1": 378, "symmetry": "Ag", "relative_intensity": null, "raman_active": true, "kinetic_energy": "O 69%, Sc 21%", "motion": "stretches Sc–O"}, {"frequency_cm-1": 380, "symmetry": "Au (∥ b)", "relative_intensity": 35, "raman_active": false, "kinetic_energy": "O 66%, Sc 32%", "motion": "stretches Sc–O"}, {"frequency_cm-1": 383, "symmetry": "Bg", "relative_intensity": null, "raman_active": true, "kinetic_energy": "O 63%, Sc 29%", "motion": "stretches Sc–O"}, {"frequency_cm-1": 395, "symmetry": "Bu (⊥ b)", "relative_intensity": 39, "raman_active": false, "kinetic_energy": "O 76%, Sc 22%", "motion": "stretches Sc–O"}, {"frequency_cm-1": 395, "symmetry": "Ag", "relative_intensity": null, "raman_active": true, "kinetic_energy": "O 59%, Sc 36%", "motion": "stretches Sc–O"}, {"frequency_cm-1": 401, "symmetry": "Au (∥ b)", "relative_intensity": 20, "raman_active": false, "kinetic_energy": "O 61%, Sc 24%", "motion": "stretches Sc–O"}, {"frequency_cm-1": 407, "symmetry": "Bg", "relative_intensity": null, "raman_active": true, "kinetic_energy": "O 68%, Sc 24%", "motion": "stretches Sc–O"}, {"frequency_cm-1": 408, "symmetry": "Ag", "relative_intensity": null, "raman_active": true, "kinetic_energy": "O 78%, Sc 19%", "motion": "stretches Sc–O"}, {"frequency_cm-1": 415, "symmetry": "Bu (⊥ b)", "relative_intensity": 7, "raman_active": false, "kinetic_energy": "O 64%, Sc 27%", "motion": "stretches Sc–O"}, {"frequency_cm-1": 428, "symmetry": "Bg", "relative_intensity": null, "raman_active": true, "kinetic_energy": "O 50%, Sc 46%", "motion": "stretches Sc–O"}, {"frequency_cm-1": 431, "symmetry": "Ag", "relative_intensity": null, "raman_active": true, "kinetic_energy": "O 92%", "motion": "bends SiO₄ groups"}, {"frequency_cm-1": 431, "symmetry": "Au (∥ b)", "relative_intensity": 0, "raman_active": false, "kinetic_energy": "O 81%, Sc 16%"}, {"frequency_cm-1": 442, "symmetry": "Ag", "relative_intensity": null, "raman_active": true, "kinetic_energy": "O 54%, Sc 33%"}, {"frequency_cm-1": 460, "symmetry": "Bg", "relative_intensity": null, "raman_active": true, "kinetic_energy": "O 92%", "motion": "bends SiO₄ groups"}, {"frequency_cm-1": 473, "symmetry": "Au (∥ b)", "relative_intensity": 9, "raman_active": false, "kinetic_energy": "O 83%", "motion": "bends SiO₄ groups"}, {"frequency_cm-1": 493, "symmetry": "Bu (⊥ b)", "relative_intensity": 10, "raman_active": false, "kinetic_energy": "O 82%", "motion": "bends SiO₄ groups"}, {"frequency_cm-1": 526, "symmetry": "Bu (⊥ b)", "relative_intensity": 15, "raman_active": false, "kinetic_energy": "O 60%, Si 32%", "motion": "bends SiO₄ groups"}, {"frequency_cm-1": 530, "symmetry": "Bg", "relative_intensity": null, "raman_active": true, "kinetic_energy": "O 63%, Si 28%", "motion": "bends SiO₄ groups"}, {"frequency_cm-1": 539, "symmetry": "Au (∥ b)", "relative_intensity": 2, "raman_active": false, "kinetic_energy": "O 71%, Si 18%", "motion": "bends SiO₄ groups"}, {"frequency_cm-1": 543, "symmetry": "Ag", "relative_intensity": null, "raman_active": true, "kinetic_energy": "O 65%, Si 24%", "motion": "bends SiO₄ groups"}, {"frequency_cm-1": 546, "symmetry": "Bu (⊥ b)", "relative_intensity": 6, "raman_active": false, "kinetic_energy": "O 79%", "motion": "bends SiO₄ groups"}, {"frequency_cm-1": 559, "symmetry": "Au (∥ b)", "relative_intensity": 5, "raman_active": false, "kinetic_energy": "O 68%, Si 23%", "motion": "bends SiO₄ groups"}, {"frequency_cm-1": 559, "symmetry": "Ag", "relative_intensity": null, "raman_active": true, "kinetic_energy": "O 72%, Si 23%", "motion": "bends SiO₄ groups"}, {"frequency_cm-1": 567, "symmetry": "Bg", "relative_intensity": null, "raman_active": true, "kinetic_energy": "O 66%, Si 24%", "motion": "bends SiO₄ groups"}, {"frequency_cm-1": 570, "symmetry": "Bu (⊥ b)", "relative_intensity": 14, "raman_active": false, "kinetic_energy": "O 83%", "motion": "bends SiO₄ groups"}, {"frequency_cm-1": 575, "symmetry": "Ag", "relative_intensity": null, "raman_active": true, "kinetic_energy": "O 71%, Si 22%", "motion": "bends SiO₄ groups"}, {"frequency_cm-1": 591, "symmetry": "Bg", "relative_intensity": null, "raman_active": true, "kinetic_energy": "O 82%", "motion": "bends SiO₄ groups"}, {"frequency_cm-1": 606, "symmetry": "Au (∥ b)", "relative_intensity": 4, "raman_active": false, "kinetic_energy": "O 81%", "motion": "bends SiO₄ groups"}, {"frequency_cm-1": 615, "symmetry": "Bu (⊥ b)", "relative_intensity": 100, "raman_active": false, "kinetic_energy": "O 86%", "motion": "stretches Sc–O"}, {"frequency_cm-1": 635, "symmetry": "Bg", "relative_intensity": null, "raman_active": true, "kinetic_energy": "O 87%", "motion": "stretches Sc–O"}, {"frequency_cm-1": 668, "symmetry": "Ag", "relative_intensity": null, "raman_active": true, "kinetic_energy": "O 91%", "motion": "stretches Sc–O"}, {"frequency_cm-1": 673, "symmetry": "Au (∥ b)", "relative_intensity": 23, "raman_active": false, "kinetic_energy": "O 83%", "motion": "stretches Sc–O"}, {"frequency_cm-1": 878, "symmetry": "Bu (⊥ b)", "relative_intensity": 16, "raman_active": false, "kinetic_energy": "O 85%", "motion": "stretches Si–O"}, {"frequency_cm-1": 885, "symmetry": "Au (∥ b)", "relative_intensity": 7, "raman_active": false, "kinetic_energy": "O 84%", "motion": "stretches Si–O"}, {"frequency_cm-1": 907, "symmetry": "Bg", "relative_intensity": null, "raman_active": true, "kinetic_energy": "O 90%", "motion": "stretches Si–O"}, {"frequency_cm-1": 910, "symmetry": "Ag", "relative_intensity": null, "raman_active": true, "kinetic_energy": "O 91%", "motion": "stretches Si–O"}, {"frequency_cm-1": 910, "symmetry": "Bu (⊥ b)", "relative_intensity": 49, "raman_active": false, "kinetic_energy": "O 73%, Si 27%", "motion": "stretches Si–O"}, {"frequency_cm-1": 917, "symmetry": "Au (∥ b)", "relative_intensity": 9, "raman_active": false, "kinetic_energy": "O 74%, Si 26%", "motion": "stretches Si–O"}, {"frequency_cm-1": 919, "symmetry": "Bu (⊥ b)", "relative_intensity": 24, "raman_active": false, "kinetic_energy": "O 58%, Si 42%", "motion": "stretches Si–O antisymmetrically"}, {"frequency_cm-1": 927, "symmetry": "Au (∥ b)", "relative_intensity": 65, "raman_active": false, "kinetic_energy": "O 58%, Si 41%", "motion": "stretches Si–O antisymmetrically"}, {"frequency_cm-1": 928, "symmetry": "Ag", "relative_intensity": null, "raman_active": true, "kinetic_energy": "O 64%, Si 36%", "motion": "stretches Si–O antisymmetrically"}, {"frequency_cm-1": 930, "symmetry": "Bg", "relative_intensity": null, "raman_active": true, "kinetic_energy": "O 73%, Si 27%", "motion": "stretches Si–O antisymmetrically"}, {"frequency_cm-1": 954, "symmetry": "Ag", "relative_intensity": null, "raman_active": true, "kinetic_energy": "O 68%, Si 32%", "motion": "stretches Si–O antisymmetrically"}, {"frequency_cm-1": 955, "symmetry": "Au (∥ b)", "relative_intensity": 0, "raman_active": false, "kinetic_energy": "O 61%, Si 39%", "motion": "stretches Si–O antisymmetrically"}, {"frequency_cm-1": 960, "symmetry": "Bu (⊥ b)", "relative_intensity": 77, "raman_active": false, "kinetic_energy": "O 63%, Si 36%", "motion": "stretches Si–O antisymmetrically"}, {"frequency_cm-1": 985, "symmetry": "Ag", "relative_intensity": null, "raman_active": true, "kinetic_energy": "O 65%, Si 35%", "motion": "stretches Si–O antisymmetrically"}, {"frequency_cm-1": 992, "symmetry": "Bg", "relative_intensity": null, "raman_active": true, "kinetic_energy": "O 64%, Si 36%", "motion": "stretches Si–O antisymmetrically"}, {"frequency_cm-1": 1015, "symmetry": "Bg", "relative_intensity": null, "raman_active": true, "kinetic_energy": "O 62%, Si 38%", "motion": "stretches Si–O antisymmetrically"}]}, "ground_state": {"method": "r²SCAN", "program": "dft", "energy_above_hull_meV_per_atom": 15, "magnetic_order": "none"}, "notes_on_the_results": {"notes": ["The Born charges, as means over directions and each element's atoms, are 3.74 for Sc, 3.48 for Si and −2.19 for O. A line's dipole needn't follow from the mean Born charges, since their principal values run from −3.27 to −1.18 for O."]}, "run_times": {"this_property": ["r²SCAN DFPT Γ-point phonons, permittivity and Born charges with their ground state (32 atoms, 30 k-points, further k-points of its own for the field's response): 87 s on 16 vCPUs (AMD EPYC)."]}}